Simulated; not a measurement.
{"formula": "CaAu4Al8Si", "space_group": "P4mm", "property": "Bader charges", "method": {"name": "r²SCAN, with Bader's analysis of the density", "program": "our DFT code", "known_error": "In our tests on over 100 crystals, our DFT code's and VASP's mean charges of an element differed by 0.01 e in the median, and by about 0.3 e at most, in perchlorates, where our DFT code's match a calculation with all the electrons."}, "notes": ["Sites are numbered by element in the order of the structure's list, and are given only where an element's atoms differ by 0.05 e or more.", "A Bader charge is not an oxidation state: in a salt it's usually smaller, and in an alloy it also counts how the atoms share the space.", "Our own script averages the atoms' charges, and gives any maximum of the density on a bond between two like atoms of a non-metal or metalloid to those atoms.", "Electrons between the atoms, as in an electride, count as an atom's unless the density has a maximum there.", "The values leave out spin–orbit coupling."], "structure": {"cell": {"a": 4.229, "c": 14.501}, "sites": [["Ca", "1a", 0, 0, 0], ["Au", "1a", 0, 0, 0.2881], ["Au", "1a", 0, 0, 0.7046], ["Au", "1b", 0.5, 0.5, 0.4966], ["Au", "1b", 0.5, 0.5, 0.9128], ["Al", "2c", 0.5, 0, 0.1878], ["Al", "2c", 0.5, 0, 0.3927], ["Al", "2c", 0.5, 0, 0.6021], ["Al", "2c", 0.5, 0, 0.809], ["Si", "1b", 0.5, 0.5, 0.0821]], "relaxed_in": "r²SCAN", "starting_structure": "a calculated one, made by putting other elements into a structure from the Materials Project or the Crystallography Open Database and relaxing it with the learned potential PET-OMat"}, "values": {"mean_charges_e": {"Ca": 1.43, "Au": -3.52, "Al": 1.82, "Si": -1.95}, "charges_of_unlike_sites_e": {"Au1": -3.93, "Au2": -3.79, "Au3": -3.72, "Au4": -2.63, "Al1": 1.74, "Al2": 1.89, "Al3": 1.88, "Al4": 1.78}, "mean_basin_volumes_Å3": {"Ca": 14.1, "Au": 37.5, "Al": 8.1, "Si": 30.3}}, "ground_state": {"method": "r²SCAN", "program": "our DFT code", "energy_above_hull_meV_per_atom": 13, "magnetic_order": "none"}, "notes_on_the_results": {"notes": ["The remaining notes are on the crystal's structure and ground state.", "The crystal lies 13 meV per atom above another structure of this formula, one built by analogy with a form of SmAu₄Al₈Si, in space group I4/mmm."]}, "run_times": {"this_property": ["Our DFT code, r²SCAN single point with Bader charges (14 atoms, 392 k-points): 51 s on 4 vCPUs (AMD EPYC)."]}}